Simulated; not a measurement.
{"formula": "LaBi3S6", "space_group": "P2_1/m", "property": "refractive index and optical absorption", "method": {"name": "r²SCAN+rVV10 by independent particles, moved to HSE06's gap, without excitons, local fields, phonons or spin–orbit coupling", "program": "dft", "known_error": "In our tests on 54 crystals with direct gaps over 1.2 eV, it missed the refractive index measured below the gap by 3% on average, while Abbe numbers were about a quarter too high, and absorption near the edge was often only half the measured."}, "notes": ["If p, d or f levels of Bi form a band edge, spin–orbit coupling mixes them, which can brighten a weak or forbidden transition, though not one that parity forbids, and can shrink the spread between polarisations. r²SCAN+rVV10 misplaces the f levels of La, so the transitions from or to them are unreliable.", "The onsets share the error of HSE06's gap. In our tests on 56 compounds of Tl, Pb or Bi, HSE06 without spin–orbit coupling missed the measured gap by 0.5 eV on average, and was usually too wide.", "Coordinates of k are in the reciprocal axes of the conventional cell.", "The remaining notes are on the crystal's structure and ground state.", "Without spin–orbit coupling, the gap in r²SCAN+rVV10 of a compound of Pb, Bi or Po can be far wider than the real one, as it is in PbTe and Bi₂Te₃.", "With spin–orbit coupling a gap in r²SCAN+rVV10 is usually too narrow, so it needn't be nearer the real one than the gap without."], "caution": "Some of these results are doubtful; see the notes after them.", "values": {"refractive_index_at_long_wavelengths": 3.09, "electronic_permittivity": 9.53, "refractive_index_at_589_nm": 3.54, "refractive_index_at_589_nm_by_polarisation": {"nearly perpendicular to the ab plane": 3.48, "along b": 3.55, "at 3° from a": 3.59}, "birefringence_at_long_wavelengths": 0.063, "birefringence_at_589_nm": 0.112, "abbe_number": null, "onset_of_direct_absorption_at_1_per_μm_eV": 2.2, "onset_above_band_gap_eV": 0.19, "onset_of_direct_absorption_at_10_per_μm_eV": 2.76, "direct_absorption_at_589_nm_per_μm": 0.22, "efficiency_of_an_ideal_solar_cell_0.5_μm_thick_by_direct_absorption_percent": 16.3}, "structure": {"cell": {"a": 11.668, "b": 4.03, "c": 11.524, "beta": 106.64}, "sites": [["La", "2e", 0.1902, 0.25, 0.0418], ["Bi", "2e", 0.3346, 0.25, 0.4365], ["Bi", "2e", 0.5932, 0.25, 0.1546], ["Bi", "2e", 0.9818, 0.25, 0.6888], ["S", "2e", 0.1168, 0.25, 0.4721], ["S", "2e", 0.2521, 0.25, 0.8032], ["S", "2e", 0.5823, 0.25, 0.4063], ["S", "2e", 0.6097, 0.25, 0.9276], ["S", "2e", 0.7804, 0.25, 0.7535], ["S", "2e", 0.9628, 0.25, 0.1131]], "relaxed_in": "r²SCAN+rVV10", "starting_structure": "a calculated one from the Open Quantum Materials Database"}, "ground_state": {"method": "r²SCAN+rVV10", "program": "dft", "energy_above_hull_meV_per_atom": 3, "magnetic_order": "none"}, "notes_on_the_results": {"notes": ["Every transition is moved up by 0.39 eV, which makes the least direct gap 2.05 eV, as in HSE06. The band gap in HSE06 is 2.01 eV, and without phonons nothing is absorbed between the two.", "The transition across r²SCAN+rVV10's least direct gap, at the zone-boundary point k = (0, 0, 0.5), is weak: its Kane energy 2|p|²/m is 0.24 eV, as a mean over polarisations. The first transition at that point whose mean Kane energy is 1 eV or more lies 0.72 eV higher.", "Some polarisation reaches 1 per μm at 2.16 eV, and at 2.51 eV all of them do, a spread of 0.35 eV. The first polarisation lies at 35° from a and the last at 44° from c, 82° apart. In between, the strongest absorption falls back to 1.9 per μm, at 2.28 eV.", "Up to 9 eV, the mean ε₂, smoothed, has a peak of 19 at 4.4 eV.", "Light of 589 nm lies above the direct gap, so the index there is the real part of a complex one, which we haven't tested and which can change fast with the wavelength. The mean index rises by 0.4876 from 656 to 486 nm, for an Abbe number of 5.2, which doesn't count, since the crystal absorbs at or near those wavelengths.", "Sunlight (AM1.5G) offers 14.3 mA/cm² above the band gap of 2.01 eV, of which a film 500 nm thick on a mirror, with no reflection at its front, absorbs 10.4. With only the radiative loss of a perfect absorber with that gap, a film's efficiency would be 16.3%.", "Spin–orbit coupling, which is left out, narrows the least direct gap by 0.58 eV, and may move the onsets by as much. The absorption at 589 nm could then be much stronger. A solar cell's efficiency could be far from this one."]}, "run_times": {"this_property": ["HSE06 single point with band energies (20 atoms, 18 k-points, bands at 5 k-points): 46 s on 16 vCPUs (AMD EPYC).", "r²SCAN+rVV10 single point with independent-particle optics, 2 runs (20 atoms, 36 k-points): 20 s (1 k-point for the optics, 60 empty bands) and 4.7 min (118 empty bands) on 16 vCPUs (AMD EPYC).", "Together these used 93 vCPU-minutes."]}}